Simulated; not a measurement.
{"formula": "MgRh4Ga3", "space_group": "R-3m", "property": "relaxed structure and formation energy", "method": {"name": "r²SCAN", "program": "dft", "known_error": "On alloys and other crystals with few anions or none in our tests, it missed measured formation enthalpies by 0.05 eV per atom and volumes by 1.5% on average. Its competing phases and elements may have used one too. Put on one zero, their energies agreed within 0.13 meV per atom in nine of ten, but about one magnetic run in fifty ended in another state."}, "notes": ["A learned potential took the relaxation's first steps, and DFT finished it. No distortion of lower symmetry was looked for, except any that an order of spins or orbitals brings, so the crystal may be unstable against one.", "The hull is built from a list of measured and predicted phases of these elements, in the same method. Most of those were relaxed by a learned potential and then loosely by DFT, which in a few left the potential's cell as it was.", "In our tests the cohesive energies of 22 transition metals missed by 0.4 eV per atom on average, and a compound carries its elements' errors in proportion.", "The states at the Fermi level are averaged over about 0.1 eV.", "A label such as Rh1 counts that element's sites, in the structure's order.", "The formation energy is relative to hcp Mg, fcc Rh and α-Ga."], "structure": {"cell": {"a": 4.265, "c": 20.843}, "sites": [["Mg", "3a", 0, 0, 0], ["Rh", "6c", 0, 0, 0.1282], ["Rh", "6c", 0, 0, 0.3784], ["Ga", "3b", 0, 0, 0.5], ["Ga", "6c", 0, 0, 0.2533]], "relaxed_in": "r²SCAN", "before_relaxation": {"source": "a guess, made by putting other elements into another crystal's structure, and relaxing or resizing it with learned potentials", "space_group": "R-3m", "cell": {"a": 4.259, "c": 20.822}, "sites": [["Mg", "3a", 0, 0, 0], ["Rh", "6c", 0, 0, 0.1279], ["Rh", "6c", 0, 0, 0.3782], ["Ga", "3b", 0, 0, 0.5], ["Ga", "6c", 0, 0, 0.2528]]}}, "values": {"formation_energy_eV_per_atom": -0.78, "energy_above_hull_meV_per_atom": 0, "cohesive_energy_eV_per_atom": 4.78, "band_gap_eV": 0.0, "states_at_fermi_level_per_eV_per_atom": 0.19, "unenhanced_sommerfeld_coefficient_mJ_per_K2_per_mol_of_atoms": 0.44, "density_g_per_cm3": 9.79, "volume_Å3_per_atom": 13.68, "magnetic_order": "none", "dimensions_of_bonding": 3, "is_polar": false, "nearest_neighbours_Å": {"Rh–Ga": 2.53, "Mg–Rh": 2.64}, "neighbours": {"Mg": "8 Rh (6 at 2.64 and 2 at 2.67 Å) and 6 Ga at 2.97 Å", "Rh1": "7 Ga (3 at 2.59, 1 at 2.61 and 3 at 2.66 Å), 1 Mg at 2.67 Å and 6 Rh (3 at 2.94 and 3 at 3.01 Å)", "Rh2": "5 Ga (1 at 2.53, 3 at 2.57 and 1 at 2.61 Å), 3 Mg at 2.64 Å and 6 Rh (3 at 3.01 and 3 at 3.10 Å)", "Ga1": "8 Rh (2 at 2.53 and 6 at 2.59 Å) [cube]", "Ga2": "8 Rh (3 at 2.57, 2 at 2.61 and 3 at 2.66 Å) and 3 Mg at 2.97 Å"}, "shortest_distances_of_other_pairs_Å": {"Ga–Ga": 3.05}, "lowest_mixture_of_other_formulas": [{"formula": "MgRh6Ga5", "space_group": "Immm", "share_of_atoms": 0.5, "formation_energy_eV_per_atom": -0.773, "structure_is_from": "Alexandria"}, {"formula": "MgRh3Ga2", "space_group": "P-3m1", "share_of_atoms": 0.5, "formation_energy_eV_per_atom": -0.778, "structure_is_by_analogy": true}], "energy_above_that_mixture_meV_per_atom": -5}, "notes_on_the_results": {"notes": ["Another structure of this formula, one from Alexandria in space group Pmmm, lies 14 meV per atom above the crystal.", "The relaxed crystal is itself among the listed phases, one built by analogy with a form of HoRh₄Ga₃.", "No lower state came from starting with parallel spins."]}, "run_times": {"relaxation_and_ground_state": ["The learned potential PET-MAD, first guess at the structure, which DFT may not use (8 atoms): 11 s on 4 vCPUs (AMD EPYC).", "r²SCAN single point, 5 runs (8 atoms): from 8 s (256 k-points, light settings) to 14 s (864 k-points) on 4 vCPUs (AMD EPYC), summing to 54 s.", "r²SCAN relaxation (8 atoms, 392 k-points, 4 steps): 14 s on 4 vCPUs (AMD EPYC).", "r²SCAN single point with band energies (8 atoms, 500 k-points, bands at 213 k-points): 10 s on 16 vCPUs (AMD EPYC).", "Together these used 7.9 vCPU-minutes."]}}